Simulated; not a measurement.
{"formula": "Ba2PdS3", "space_group": "Immm", "property": "Bader charges", "method": {"name": "r²SCAN+rVV10, with Bader's analysis of the density", "program": "our DFT code", "known_error": "In our tests on over 100 crystals, our DFT code's and VASP's mean charges of an element differed by 0.01 e in the median, and by about 0.3 e at most, in perchlorates, where our DFT code's match a calculation with all the electrons."}, "notes": ["Sites are numbered by element in the order of the structure's list, and are given only where an element's atoms differ by 0.05 e or more.", "A Bader charge is not an oxidation state: in a salt it's usually smaller, and in an alloy it also counts how the atoms share the space.", "Our own script averages the atoms' charges, and gives any maximum of the density on a bond between two like atoms of a non-metal or metalloid to those atoms.", "Electrons between the atoms, as in an electride, count as an atom's unless the density has a maximum there."], "structure": {"cell": {"a": 4.353, "b": 4.744, "c": 15.554}, "sites": [["Ba", "4i", 0, 0, 0.3553], ["Pd", "2a", 0, 0, 0], ["S", "2d", 0.5, 0, 0.5], ["S", "4i", 0, 0, 0.1541]], "relaxed_in": "r²SCAN+rVV10", "starting_structure": "a calculated one from the Open Quantum Materials Database"}, "values": {"mean_charges_e": {"Ba": 1.46, "Pd": 0.31, "S": -1.08}, "charges_of_unlike_sites_e": {"S1": -0.95, "S2": -1.14}, "mean_basin_volumes_Å3": {"Ba": 26.4, "Pd": 22.0, "S": 28.6}}, "ground_state": {"method": "r²SCAN+rVV10", "program": "our DFT code", "energy_above_hull_meV_per_atom": 51, "magnetic_order": "none"}, "run_times": {"this_property": ["Our DFT code, r²SCAN+rVV10 single point with Bader charges (6 atoms, 576 k-points): 16 s on 4 vCPUs (AMD EPYC)."]}}